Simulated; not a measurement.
{"formula": "MgIn2O4", "space_group": "P4_122", "property": "phonon spectrum", "method": {"name": "harmonic phonons by finite displacements in r²SCAN", "program": "The DFT code for the forces and phonopy 4.13 for the interpolation, with our own scripts for the force constants and sums", "known_error": "In our tests of r²SCAN on insulators without moments, the highest optical frequency at Γ, without any longitudinal shift, was typically 1.3% from the measured one (91 crystals) and the entropy at 298 K 1.2% (62), with nine in ten within about 6 and 4%, but one soft polar mode was 30% too low."}, "notes": ["The force constants are from frozen waves at 6 distinct wavevectors, on a superlattice that is at least 12 Å across.", "The LO–TO splitting is from Born charges and ε∞ found by perturbation theory with r²SCAN.", "The optical frequencies at Γ are without the shift of the longitudinal modes.", "The sums over the modes are given whether or not the crystal survives to each temperature, and leave out anharmonicity and thermal expansion.", "An instability between the calculated wavevectors could be missed, as could a weak one to a uniform strain.", "The Debye temperature is that of a Debye spectrum with the same mean frequency, and can lie far from the usual one, which rests on the sound waves.", "The dispersion's lines are in the reciprocal axes of the conventional cell, and run from Γ up to the wave that doubles the primitive cell. A point with * is interpolated, which is least sure for the lowest branches, and can make a real mode imaginary. At ζ = 0 the longitudinal modes have their shift for that direction.", "The remaining notes are on the crystal's structure and ground state.", "The gap of an oxide of Zn, Cd, In or tetravalent Sn in r²SCAN is often half the real one."], "structure": {"cell": {"a": 6.278, "c": 8.883}, "sites": [["Mg", "4a", 0, 0.2371, 0], ["In", "4b", 0.5, 0.2374, 0], ["In", "4c", 0.2485, 0.2485, 0.375], ["O", "8d", 0.0137, 0.2434, 0.7644], ["O", "8d", 0.2447, 0.4752, 0.9946]], "relaxed_in": "r²SCAN", "starting_structure": "a calculated one from the Open Quantum Materials Database"}, "values": {"has_imaginary_modes": false, "highest_frequency_cm-1": 672, "optical_frequencies_at_gamma_cm-1": [87, 99, 102, 104, 117, 117, 125, 134, 134, 135, 141, 141, 143, 150, 154, 154, 154, 185, 190, 190, 199, 232, 246, 246, 270, 282, 283, 283, 292, 295, 301, 301, 302, 320, 330, 330, 343, 348, 356, 360, 360, 364, 366, 375, 375, 382, 388, 388, 390, 402, 402, 420, 420, 426, 426, 433, 438, 444, 457, 457, 470, 477, 481, 481, 506, 523, 524, 532, 539, 539, 540, 552, 552, 553, 574, 624, 624, 650, 651, 651, 667], "highest_longitudinal_frequency_at_gamma_cm-1": 669, "frequencies_at_zone_boundary_cm-1": {"X": [61, 72, 83, 90, 94, 105, 117, 118, 120, 127, 128, 130, 138, 147, 147, 148, 151, 154, 167, 173, 182, 185, 191, 198, 244, 249, 263, 266, 277, 292, 293, 297, 299, 308, 312, 325, 327, 329, 331, 332, 335, 347, 355, 356, 367, 369, 374, 379, 384, 393, 393, 402, 403, 405, 406, 416, 430, 432, 445, 453, 455, 462, 467, 470, 473, 474, 498, 500, 523, 529, 531, 535, 541, 556, 559, 564, 595, 605, 627, 639, 647, 649, 661, 672], "Z": [62, 62, 64, 64, 101, 101, 105, 105, 121, 121, 134, 134, 136, 136, 137, 137, 149, 149, 161, 161, 177, 177, 191, 191, 232, 232, 265, 265, 289, 289, 292, 292, 309, 309, 315, 315, 328, 328, 331, 331, 339, 339, 362, 362, 364, 364, 375, 375, 381, 381, 399, 399, 406, 406, 416, 416, 433, 433, 446, 446, 464, 464, 467, 467, 470, 470, 488, 488, 533, 533, 540, 540, 542, 542, 549, 549, 595, 595, 642, 642, 646, 646, 664, 664], "R": [74, 74, 78, 78, 89, 89, 96, 96, 120, 120, 133, 133, 134, 134, 151, 151, 167, 167, 175, 175, 192, 192, 205, 205, 245, 245, 251, 251, 282, 282, 292, 292, 300, 300, 318, 318, 330, 330, 333, 333, 349, 349, 359, 359, 370, 370, 372, 372, 386, 386, 396, 396, 397, 397, 405, 405, 432, 432, 450, 450, 457, 457, 469, 469, 476, 476, 494, 494, 531, 531, 533, 533, 546, 546, 563, 563, 611, 611, 617, 617, 656, 656, 666, 666], "M": [85, 93, 97, 97, 102, 102, 113, 122, 127, 130, 130, 136, 143, 145, 149, 149, 151, 171, 171, 178, 195, 203, 203, 206, 244, 244, 244, 261, 275, 281, 293, 293, 304, 304, 312, 323, 325, 330, 333, 335, 335, 355, 355, 368, 368, 378, 380, 384, 386, 386, 389, 401, 405, 409, 423, 425, 425, 433, 433, 444, 460, 469, 469, 476, 495, 497, 497, 502, 519, 522, 535, 535, 542, 542, 552, 565, 617, 621, 624, 624, 639, 651, 651, 667], "A": [93, 93, 96, 96, 110, 110, 115, 115, 125, 125, 131, 131, 144, 144, 144, 144, 174, 174, 183, 183, 186, 186, 192, 192, 246, 246, 265, 265, 292, 292, 292, 292, 305, 305, 317, 317, 319, 319, 334, 334, 339, 339, 362, 362, 369, 369, 370, 370, 388, 388, 396, 396, 416, 416, 422, 422, 431, 431, 441, 441, 456, 456, 480, 480, 483, 483, 506, 506, 525, 525, 526, 526, 552, 552, 555, 555, 620, 620, 626, 626, 644, 644, 661, 661]}, "dispersion_cm-1": {"(ζ, 0, 0)": {"ζ = 0": [0, 0, 0, 87, 99, 102, 104, 117, 117, 125, 134, 135, 137, 141, 141, 143, 150, 154, 154, 156, 185, 190, 191, 199, 232, 246, 247, 270, 282, 283, 284, 292, 295, 301, 302, 315, 320, 330, 330, 343, 348, 356, 360, 364, 364, 366, 375, 377, 382, 388, 390, 402, 402, 409, 420, 426, 426, 433, 438, 444, 456, 457, 464, 470, 477, 481, 489, 506, 523, 524, 532, 539, 540, 552, 552, 553, 574, 621, 624, 635, 650, 651, 667, 669], "ζ = 1/4*": [32, 47, 81, 91, 95, 102, 105, 118, 119, 125, 129, 133, 134, 139, 143, 148, 153, 158, 162, 167, 175, 184, 193, 203, 240, 246, 253, 266, 279, 290, 290, 295, 296, 307, 313, 315, 324, 332, 333, 336, 339, 353, 354, 356, 362, 368, 375, 381, 385, 388, 393, 398, 399, 410, 421, 423, 428, 430, 436, 449, 459, 462, 464, 465, 475, 480, 493, 504, 523, 526, 532, 537, 540, 553, 555, 570, 570, 620, 624, 641, 644, 650, 663, 671], "ζ = 1/2": [61, 72, 83, 90, 94, 105, 117, 118, 120, 127, 128, 130, 138, 147, 147, 148, 151, 154, 167, 173, 182, 185, 191, 198, 244, 249, 263, 266, 277, 292, 293, 297, 299, 308, 312, 325, 327, 329, 331, 332, 335, 347, 355, 356, 367, 369, 374, 379, 384, 393, 393, 402, 403, 405, 406, 416, 430, 432, 445, 453, 455, 462, 467, 470, 473, 474, 498, 500, 523, 529, 531, 535, 541, 556, 559, 564, 595, 605, 627, 639, 647, 649, 661, 672]}, "(ζ, ζ, 0)": {"ζ = 0": [0, 0, 0, 87, 99, 102, 104, 117, 117, 125, 134, 135, 137, 141, 141, 143, 150, 154, 154, 156, 185, 190, 191, 199, 232, 246, 247, 270, 282, 283, 284, 292, 295, 301, 302, 315, 320, 330, 330, 343, 348, 356, 360, 364, 364, 366, 375, 377, 382, 388, 390, 402, 402, 409, 420, 426, 426, 433, 438, 444, 456, 457, 464, 470, 477, 481, 489, 506, 523, 524, 532, 539, 540, 552, 552, 553, 574, 621, 624, 635, 650, 651, 667, 669], "ζ = 1/4*": [62, 64, 95, 98, 100, 102, 107, 117, 125, 126, 129, 131, 134, 137, 145, 153, 154, 157, 158, 176, 176, 183, 199, 204, 242, 249, 249, 264, 279, 289, 293, 296, 307, 311, 313, 321, 327, 329, 330, 332, 333, 348, 352, 359, 365, 368, 375, 387, 387, 390, 392, 396, 401, 414, 418, 422, 426, 432, 436, 452, 458, 463, 464, 470, 477, 485, 491, 504, 523, 524, 536, 537, 539, 545, 560, 567, 583, 622, 626, 631, 647, 650, 659, 669], "ζ = 1/2": [85, 93, 97, 97, 102, 102, 113, 122, 127, 130, 130, 136, 143, 145, 149, 149, 151, 171, 171, 178, 195, 203, 203, 206, 244, 244, 244, 261, 275, 281, 293, 293, 304, 304, 312, 323, 325, 330, 333, 335, 335, 355, 355, 368, 368, 378, 380, 384, 386, 386, 389, 401, 405, 409, 423, 425, 425, 433, 433, 444, 460, 469, 469, 476, 495, 497, 497, 502, 519, 522, 535, 535, 542, 542, 552, 565, 617, 621, 624, 624, 639, 651, 651, 667]}, "(0, 0, ζ)": {"ζ = 0": [0, 0, 0, 87, 99, 102, 105, 117, 117, 125, 134, 134, 135, 141, 141, 143, 150, 154, 154, 157, 185, 190, 190, 199, 240, 246, 246, 270, 282, 283, 283, 292, 295, 301, 301, 302, 320, 330, 330, 343, 348, 356, 360, 360, 366, 367, 375, 375, 388, 388, 390, 402, 402, 420, 420, 426, 426, 433, 438, 444, 457, 457, 466, 470, 477, 481, 481, 506, 524, 532, 538, 539, 539, 540, 552, 552, 574, 624, 624, 650, 650, 651, 651, 667], "ζ = 1/4*": [34, 34, 54, 81, 87, 103, 110, 111, 119, 129, 133, 134, 136, 138, 140, 141, 148, 156, 156, 156, 182, 184, 190, 195, 232, 237, 261, 266, 285, 287, 290, 291, 303, 304, 305, 306, 326, 329, 332, 337, 342, 350, 360, 361, 363, 373, 374, 377, 378, 387, 396, 400, 404, 405, 419, 427, 429, 437, 438, 445, 456, 466, 467, 468, 473, 474, 483, 499, 528, 536, 537, 540, 540, 543, 549, 553, 580, 612, 634, 645, 648, 648, 659, 666], "ζ = 1/2": [62, 62, 64, 64, 101, 101, 105, 105, 121, 121, 134, 134, 136, 136, 137, 137, 149, 149, 161, 161, 177, 177, 191, 191, 232, 232, 265, 265, 289, 289, 292, 292, 309, 309, 315, 315, 328, 328, 331, 331, 339, 339, 362, 362, 364, 364, 375, 375, 381, 381, 399, 399, 406, 406, 416, 416, 433, 433, 446, 446, 464, 464, 467, 467, 470, 470, 488, 488, 533, 533, 540, 540, 542, 542, 549, 549, 595, 595, 642, 642, 646, 646, 664, 664]}}, "density_of_states": {"bin_width_cm-1": 40, "percent_of_modes": [0, 2, 7, 11, 7, 1, 5, 9, 10, 10, 7, 8, 3, 8, 2, 4, 5]}, "mean_frequency_cm-1": 346, "mean_frequency_by_element_cm-1": {"Mg": 326, "In": 174, "O": 436}, "debye_temperature_of_the_mean_frequency_K": 663, "widest_gap_cm-1": 23, "branch_groups": [{"branches": 24, "range_cm-1": [0, 208], "kinetic_energy_percent": {"In": 83, "O": 11}}, {"branches": 44, "range_cm-1": [231, 506], "kinetic_energy_percent": {"O": 69, "Mg": 24}}, {"branches": 16, "range_cm-1": [519, 672], "kinetic_energy_percent": {"O": 94}}], "zero_point_energy_meV_per_atom": 64.3, "vibrational_free_energy_meV_per_atom": {"50 K": 64, "100 K": 63, "200 K": 54, "298 K": 38, "600 K": -48, "1000 K": -217}, "vibrational_entropy_J_per_K_mol_atoms": {"50 K": 1.1, "100 K": 4.4, "200 K": 12.2, "298 K": 19.2, "600 K": 34.3, "1000 K": 46.5}, "isochoric_heat_capacity_J_per_K_mol_atoms": {"50 K": 2.7, "100 K": 7.4, "200 K": 15.3, "298 K": 19.4, "600 K": 23.3, "1000 K": 24.3}, "isochoric_specific_heat_at_298_K_J_per_g_K": 0.427, "mean_on_site_force_constant_N_per_m": {"Mg": 165, "In": 284, "O": 196}, "rms_displacement_along_one_axis_at_298_K_Å": {"Mg": 0.074, "In": 0.068, "O": 0.076}, "rms_displacement_along_one_axis_at_0_K_Å": {"Mg": 0.049, "In": 0.033, "O": 0.053}, "rms_displacement_by_axis_at_298_K_Å": {"Mg": {"c": 0.074, "perpendicular to c": 0.074}, "In": {"c": 0.068, "perpendicular to c": 0.067}, "O": {"c": 0.076, "perpendicular to c": 0.076}}}, "ground_state": {"method": "r²SCAN", "program": "dft", "energy_above_hull_meV_per_atom": 27, "magnetic_order": "none"}, "notes_on_the_results": {"notes": ["The zone's boundary is listed only where a wave doubles the cell. The softest mode there has 82% of its kinetic energy on In and 15% on O, and moves the atoms mostly perpendicular to c. In moves furthest."]}, "run_times": {"this_property": ["r²SCAN single point (28 atoms, 64 k-points): 37 s on 4 vCPUs (AMD EPYC).", "r²SCAN single point, 100 runs: from 14 s (28 atoms, 64 k-points) to 93 s (56 atoms, 32 k-points) on 16 vCPUs, summing to 55 min.", "r²SCAN DFPT permittivity and Born charges with their ground state (28 atoms, 75 k-points, further k-points of its own for the field's response): 70 s on 16 vCPUs (AMD EPYC).", "phonopy, phonon spectrum and thermal properties from given force constants (28 atoms): 6 s on 4 vCPUs (AMD EPYC).", "phonopy, phonon density of states from given force constants (28 atoms): 3 s on 4 vCPUs (AMD EPYC).", "phonopy, phonon dispersion from given force constants (28 atoms): 2 s on 4 vCPUs (AMD EPYC).", "Together these used 15 vCPU-hours."]}}